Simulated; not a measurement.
{"material": "Si₀.₄₆₈₇₅Ge₀.₅₃₁₂₅/Si₀.₅₉₃₇₅Ge₀.₄₀₆₂₅ on Ge(001)", "family": "junctions of silicon, germanium and tin", "design": {"substrate": "Ge", "face": "001", "first": "Si0.46875Ge0.53125", "second": "Si0.59375Ge0.40625"}, "junction": "Si₀.₄₆₈₇₅Ge₀.₅₃₁₂₅/Si₀.₅₉₃₇₅Ge₀.₄₀₆₂₅ on Ge(001)", "substrate": "Ge", "face": "001", "method": "VASP. Each layer is strained to the substrate's lattice and relaxed in r²SCAN+rVV10. Its band edges are HSE06's, plus the shift that spin–orbit coupling gives the valence edge in r²SCAN. A superlattice of the two, relaxed in r²SCAN, lines them up. An alloy's conduction edge is the centre of its lowest unfolded valley. Its valence edge comes from the centre of its cell's three top levels, split again by the standard three-band formula, with its parents' calculated splitting under this strain and the cell's own strength of spin–orbit coupling.", "check_against_measurements": {"summary": "Against 19 measured junctions on (001), the barrier for holes missed by 0.10 eV on average, which passed narrowly. Most were measured by only one laboratory each, 17 have pure silicon as one side, and only three differ in tin, by up to 10%. The four barriers for electrons all join silicon to alloys with at most 35% germanium, so those in germanium-rich or tin alloys are unchecked, as are junctions of germanium with its tin alloys, the (110) face and the gaps.", "properties": {"barrier for holes": {"bar": "met", "least_change_taken_as_resolved": "0.2 eV"}, "barrier for electrons": {"bar": "missed, with only four measured junctions against the six needed, though those were 0.05 eV off on average", "least_change_taken_as_resolved": "0.2 eV"}}}, "limits": "The atoms are at rest and the interfaces abrupt. Each layer is taken as coherent and uniform, whether or not it could be grown so. This method's gaps are mostly too small, by up to about 0.3 eV in cubic III–V compounds, 0.5 in cubic II–VI ones and 0.9 in ZnO, so it can close a narrow gap that is really open. Against the centre of the top levels in cells of 256 atoms, in r²SCAN without spin–orbit coupling, an alloy's valence edge was mostly within 0.04 eV, but up to 0.12 too low in alloys of very unlike anions, whose highest, partly localised level lay up to 0.18 above it. The small cell also mixes the valleys, so the conduction edge can lie 0.3 eV above the cell's lowest level, and is then uncertain by about 0.1.", "definition": "A barrier is the step in energy that a carrier meets in passing from the first layer into the second, as the mean of the superlattice's two interfaces. For electrons it is the second layer's conduction edge less the first's, and for holes the first layer's valence edge less the second's.", "barriers_eV": {"HSE06": {"electrons": -0.123, "holes": 0.048}, "HSE06 with spin–orbit coupling": {"electrons": -0.123, "holes": 0.056}}, "alignment_as_calculated": "of type II, with electrons in the second layer and holes in the first, whose edges lie 0.56 eV apart, though its smaller barrier is near enough to zero for the method's error to change the type", "first_layer": {"material": "Si0.46875Ge0.53125", "cell": "one special quasirandom structure of 32 atoms", "unstrained_a_by_Vegards_law_A": 5.548, "mean_strain_in_plane_percent": 1.84, "strain_along_growth_axis_percent": -1.61, "mean_tensile_stress_in_plane_GPa": 3.1, "mean_bond_lengths_A": {"Ge–Ge": 2.459, "Si–Ge": 2.415, "Si–Si": 2.379}, "band_gap_eV": {"HSE06": 0.703, "HSE06 with spin–orbit coupling": 0.681}, "HSE06_valleys_above_conduction_edge_eV": {"Δ": [0.35, 0.35, 0.0], "X": [0.46, 0.46, 0.15], "L": [0.44, 0.45, 0.45, 0.46], "Γ": [1.3]}, "splitting_of_top_two_valence_bands_from_its_parents_under_this_strain_eV": 0.201, "small_cells_own_highest_level_above_the_valence_edge_eV": -0.004, "structure_before_relaxing": {"cell_A": [[7.99, 0.0, 0.0], [0.0, 7.99, 0.0], [0.0, 0.0, 10.908]], "symbols": ["Ge", "Ge", "Ge", "Ge", "Si", "Si", "Si", "Ge", "Ge", "Si", "Ge", "Ge", "Si", "Ge", "Ge", "Ge", "Ge", "Si", "Si", "Si", "Si", "Ge", "Si", "Si", "Ge", "Ge", "Ge", "Si", "Si", "Si", "Ge", "Si"], "positions_A": [[0.0, 0.0, 0.682], [1.998, 0.0, 2.045], [1.998, 1.998, 3.409], [0.0, 1.998, 4.772], [0.0, 0.0, 6.136], [1.998, 0.0, 7.499], [1.998, 1.998, 8.862], [0.0, 1.998, 10.226], [0.0, 3.995, 0.682], [1.998, 3.995, 2.045], [1.998, 5.993, 3.409], [0.0, 5.993, 4.772], [0.0, 3.995, 6.136], [1.998, 3.995, 7.499], [1.998, 5.993, 8.862], [0.0, 5.993, 10.226], [3.995, 0.0, 0.682], [5.993, 0.0, 2.045], [5.993, 1.998, 3.409], [3.995, 1.998, 4.772], [3.995, 0.0, 6.136], [5.993, 0.0, 7.499], [5.993, 1.998, 8.862], [3.995, 1.998, 10.226], [3.995, 3.995, 0.682], [5.993, 3.995, 2.045], [5.993, 5.993, 3.409], [3.995, 5.993, 4.772], [3.995, 3.995, 6.136], [5.993, 3.995, 7.499], [5.993, 5.993, 8.862], [3.995, 5.993, 10.226]]}, "structure_after_relaxing": {"cell_A": [[7.99, 0.0, 0.0], [0.0, 7.99, 0.0], [0.0, 0.0, 10.917]], "symbols": ["Ge", "Ge", "Ge", "Ge", "Si", "Si", "Si", "Ge", "Ge", "Si", "Ge", "Ge", "Si", "Ge", "Ge", "Ge", "Ge", "Si", "Si", "Si", "Si", "Ge", "Si", "Si", "Ge", "Ge", "Ge", "Si", "Si", "Si", "Ge", "Si"], "positions_A": [[-0.035, 0.014, 0.707], [2.014, 0.004, 2.053], [2.029, 2.028, 3.434], [-0.028, 1.997, 4.797], [0.025, 0.012, 6.174], [2.013, 0.031, 7.478], [2.028, 1.969, 8.846], [0.0, 1.998, 10.179], [0.027, 3.982, 0.706], [2.014, 3.99, 2.053], [2.029, 5.961, 3.435], [-0.001, 5.992, 4.835], [-0.032, 3.982, 6.174], [2.014, 3.964, 7.478], [2.029, 6.024, 8.848], [-0.004, 5.993, 10.233], [4.03, 0.012, 0.647], [5.975, 0.03, 2.073], [5.961, 1.968, 3.433], [4.021, 1.997, 4.795], [3.971, 0.011, 6.119], [5.978, 0.027, 7.485], [5.962, 2.026, 8.847], [3.995, 1.998, 10.18], [3.967, 3.984, 0.647], [5.975, 3.965, 2.074], [5.962, 6.024, 3.435], [3.996, 5.992, 4.828], [4.029, 3.983, 6.119], [5.978, 3.968, 7.485], [5.961, 5.962, 8.849], [3.999, 5.993, 10.229]]}}, "second_layer": {"material": "Si0.59375Ge0.40625", "cell": "one special quasirandom structure of 32 atoms", "unstrained_a_by_Vegards_law_A": 5.521, "mean_strain_in_plane_percent": 2.34, "strain_along_growth_axis_percent": -1.98, "mean_tensile_stress_in_plane_GPa": 3.9, "mean_bond_lengths_A": {"Ge–Ge": 2.456, "Si–Ge": 2.421, "Si–Si": 2.381}, "band_gap_eV": {"HSE06": 0.627, "HSE06 with spin–orbit coupling": 0.614}, "HSE06_valleys_above_conduction_edge_eV": {"Δ": [0.42, 0.42, 0.0], "X": [0.5, 0.5, 0.16], "L": [0.63, 0.62, 0.63, 0.61], "Γ": [1.63]}, "splitting_of_top_two_valence_bands_from_its_parents_under_this_strain_eV": 0.264, "small_cells_own_highest_level_above_the_valence_edge_eV": -0.006, "structure_before_relaxing": {"cell_A": [[7.99, 0.0, 0.0], [0.0, 7.99, 0.0], [0.0, 0.0, 10.805]], "symbols": ["Ge", "Si", "Si", "Si", "Ge", "Ge", "Si", "Si", "Ge", "Si", "Si", "Si", "Si", "Si", "Si", "Ge", "Ge", "Si", "Ge", "Si", "Si", "Ge", "Ge", "Ge", "Si", "Si", "Si", "Ge", "Si", "Ge", "Ge", "Si"], "positions_A": [[0.0, 0.0, 0.675], [1.998, 0.0, 2.026], [1.998, 1.998, 3.377], [0.0, 1.998, 4.727], [0.0, 0.0, 6.078], [1.998, 0.0, 7.428], [1.998, 1.998, 8.779], [0.0, 1.998, 10.13], [0.0, 3.995, 0.675], [1.998, 3.995, 2.026], [1.998, 5.993, 3.377], [0.0, 5.993, 4.727], [0.0, 3.995, 6.078], [1.998, 3.995, 7.428], [1.998, 5.993, 8.779], [0.0, 5.993, 10.13], [3.995, 0.0, 0.675], [5.993, 0.0, 2.026], [5.993, 1.998, 3.377], [3.995, 1.998, 4.727], [3.995, 0.0, 6.078], [5.993, 0.0, 7.428], [5.993, 1.998, 8.779], [3.995, 1.998, 10.13], [3.995, 3.995, 0.675], [5.993, 3.995, 2.026], [5.993, 5.993, 3.377], [3.995, 5.993, 4.727], [3.995, 3.995, 6.078], [5.993, 3.995, 7.428], [5.993, 5.993, 8.779], [3.995, 5.993, 10.13]]}, "structure_after_relaxing": {"cell_A": [[7.99, 0.0, 0.0], [0.0, 7.99, 0.0], [0.0, 0.0, 10.824]], "symbols": ["Ge", "Si", "Si", "Si", "Ge", "Ge", "Si", "Si", "Ge", "Si", "Si", "Si", "Si", "Si", "Si", "Ge", "Ge", "Si", "Ge", "Si", "Si", "Ge", "Ge", "Ge", "Si", "Si", "Si", "Ge", "Si", "Ge", "Ge", "Si"], "positions_A": [[0.015, 0.026, 0.702], [1.993, 0.003, 2.087], [2.008, 2.005, 3.388], [0.033, 2.03, 4.718], [0.014, -0.007, 6.034], [2.025, 0.001, 7.461], [1.977, 2.03, 8.791], [0.03, 2.003, 10.143], [0.012, 3.969, 0.708], [2.023, 3.994, 2.061], [1.976, 5.986, 3.367], [0.009, 5.959, 4.696], [0.038, 4.001, 6.055], [1.995, 3.994, 7.431], [2.03, 5.959, 8.784], [0.034, 5.988, 10.135], [3.979, -0.032, 0.71], [5.997, -0.021, 2.054], [5.981, 2.009, 3.394], [3.961, 2.001, 4.747], [3.982, 0.026, 6.059], [5.966, 0.005, 7.408], [6.015, 2.007, 8.811], [3.964, 2.032, 10.172], [3.983, 4.025, 0.715], [5.968, 4.018, 2.029], [6.014, 5.982, 3.371], [3.987, 5.99, 4.725], [3.958, 3.969, 6.077], [5.996, 3.99, 7.378], [5.958, 5.982, 8.802], [3.961, 5.958, 10.164]]}}, "superlattice_before_relaxing": {"cell_A": [[7.99, 0.0, 0.0], [0.0, 7.99, 0.0], [0.0, 0.0, 32.611]], "symbols": ["Ge", "Ge", "Ge", "Ge", "Si", "Si", "Si", "Ge", "Ge", "Si", "Ge", "Ge", "Si", "Ge", "Ge", "Ge", "Ge", "Si", "Si", "Si", "Si", "Ge", "Si", "Si", "Ge", "Ge", "Ge", "Si", "Si", "Si", "Ge", "Si", "Ge", "Ge", "Ge", "Ge", "Ge", "Si", "Ge", "Ge", "Ge", "Si", "Si", "Si", "Ge", "Ge", "Ge", "Si", "Ge", "Si", "Si", "Si", "Ge", "Ge", "Si", "Si", "Ge", "Si", "Si", "Si", "Si", "Si", "Si", "Ge", "Ge", "Si", "Ge", "Si", "Si", "Ge", "Ge", "Ge", "Si", "Si", "Si", "Ge", "Si", "Ge", "Ge", "Si", "Ge", "Si", "Si", "Si", "Ge", "Si", "Si", "Si", "Ge", "Si", "Ge", "Si", "Si", "Si", "Si", "Ge"], "positions_A": [[7.956, 0.014, 0.707], [2.014, 0.004, 2.053], [2.029, 2.028, 3.434], [7.963, 1.997, 4.797], [0.025, 0.012, 6.174], [2.013, 0.031, 7.478], [2.028, 1.969, 8.846], [0.0, 1.998, 10.179], [0.027, 3.982, 0.706], [2.014, 3.99, 2.053], [2.029, 5.961, 3.435], [7.99, 5.992, 4.835], [7.958, 3.982, 6.174], [2.014, 3.964, 7.478], [2.029, 6.024, 8.848], [7.987, 5.993, 10.233], [4.03, 0.012, 0.647], [5.975, 0.03, 2.073], [5.961, 1.968, 3.433], [4.021, 1.997, 4.795], [3.971, 0.011, 6.119], [5.978, 0.027, 7.485], [5.962, 2.026, 8.847], [3.995, 1.998, 10.18], [3.967, 3.984, 0.647], [5.975, 3.965, 2.074], [5.962, 6.024, 3.435], [3.996, 5.992, 4.828], [4.029, 3.983, 6.119], [5.978, 3.968, 7.485], [5.961, 5.962, 8.849], [3.999, 5.993, 10.229], [7.956, 0.014, 11.624], [2.014, 0.004, 12.97], [2.029, 2.028, 14.351], [7.963, 1.997, 15.715], [0.027, 3.982, 11.624], [2.014, 3.99, 12.97], [2.029, 5.961, 14.353], [7.99, 5.992, 15.752], [4.03, 0.012, 11.564], [5.975, 0.03, 12.991], [5.961, 1.968, 14.35], [4.021, 1.997, 15.713], [3.967, 3.984, 11.564], [5.975, 3.965, 12.992], [5.962, 6.024, 14.353], [3.996, 5.992, 15.746], [0.015, 0.026, 17.078], [1.993, 0.003, 18.463], [2.008, 2.005, 19.764], [0.033, 2.03, 21.094], [0.014, 7.983, 22.41], [2.025, 0.001, 23.837], [1.977, 2.03, 25.167], [0.03, 2.003, 26.519], [0.012, 3.969, 17.084], [2.023, 3.994, 18.437], [1.976, 5.986, 19.743], [0.009, 5.959, 21.072], [0.038, 4.001, 22.431], [1.995, 3.994, 23.807], [2.03, 5.959, 25.16], [0.034, 5.988, 26.511], [3.979, 7.959, 17.086], [5.997, 7.969, 18.43], [5.981, 2.009, 19.77], [3.961, 2.001, 21.123], [3.982, 0.026, 22.435], [5.966, 0.005, 23.784], [6.015, 2.007, 25.187], [3.964, 2.032, 26.548], [3.983, 4.025, 17.091], [5.968, 4.018, 18.405], [6.014, 5.982, 19.747], [3.987, 5.99, 21.101], [3.958, 3.969, 22.453], [5.996, 3.99, 23.754], [5.958, 5.982, 25.178], [3.961, 5.958, 26.54], [0.015, 0.026, 27.902], [1.993, 0.003, 29.286], [2.008, 2.005, 30.588], [0.033, 2.03, 31.917], [0.012, 3.969, 27.908], [2.023, 3.994, 29.261], [1.976, 5.986, 30.567], [0.009, 5.959, 31.896], [3.979, 7.959, 27.91], [5.997, 7.969, 29.253], [5.981, 2.009, 30.593], [3.961, 2.001, 31.946], [3.983, 4.025, 27.914], [5.968, 4.018, 29.228], [6.014, 5.982, 30.571], [3.987, 5.99, 31.924]]}, "superlattice_after_relaxing": {"cell_A": [[7.99, 0.0, 0.0], [0.0, 7.99, 0.0], [0.0, 0.0, 32.611]], "symbols": ["Ge", "Ge", "Ge", "Ge", "Si", "Si", "Si", "Ge", "Ge", "Si", "Ge", "Ge", "Si", "Ge", "Ge", "Ge", "Ge", "Si", "Si", "Si", "Si", "Ge", "Si", "Si", "Ge", "Ge", "Ge", "Si", "Si", "Si", "Ge", "Si", "Ge", "Ge", "Ge", "Ge", "Ge", "Si", "Ge", "Ge", "Ge", "Si", "Si", "Si", "Ge", "Ge", "Ge", "Si", "Ge", "Si", "Si", "Si", "Ge", "Ge", "Si", "Si", "Ge", "Si", "Si", "Si", "Si", "Si", "Si", "Ge", "Ge", "Si", "Ge", "Si", "Si", "Ge", "Ge", "Ge", "Si", "Si", "Si", "Ge", "Si", "Ge", "Ge", "Si", "Ge", "Si", "Si", "Si", "Ge", "Si", "Si", "Si", "Ge", "Si", "Ge", "Si", "Si", "Si", "Si", "Ge"], "positions_A": [[7.961, 0.003, 0.664], [1.997, -0.004, 2.059], [2.017, 2.031, 3.428], [7.963, 1.997, 4.806], [0.024, 0.012, 6.177], [2.014, 0.031, 7.473], [2.028, 1.968, 8.839], [-0.0, 1.996, 10.174], [0.021, 3.995, 0.672], [1.999, 3.999, 2.05], [2.021, 5.96, 3.444], [7.987, 5.992, 4.843], [7.957, 3.982, 6.177], [2.015, 3.965, 7.474], [2.028, 6.025, 8.844], [7.985, 5.995, 10.233], [4.023, 0.025, 0.684], [5.992, 0.03, 2.067], [5.974, 1.966, 3.431], [4.02, 1.996, 4.781], [3.97, 0.012, 6.112], [5.976, 0.027, 7.48], [5.962, 2.026, 8.84], [3.995, 1.998, 10.169], [3.972, 3.973, 0.681], [5.989, 3.967, 2.079], [5.969, 6.027, 3.435], [3.998, 5.993, 4.822], [4.03, 3.982, 6.112], [5.977, 3.968, 7.481], [5.96, 5.962, 8.845], [3.998, 5.994, 10.223], [7.952, 0.018, 11.629], [2.022, 0.01, 12.963], [2.039, 2.026, 14.358], [7.959, 1.996, 15.692], [0.028, 3.979, 11.62], [2.018, 3.985, 12.966], [2.037, 5.964, 14.337], [7.993, 5.992, 15.71], [4.032, 0.015, 11.553], [5.965, 0.033, 12.995], [5.95, 1.977, 14.353], [4.024, 2.019, 15.738], [3.964, 3.982, 11.552], [5.97, 3.963, 12.979], [5.953, 6.015, 14.344], [3.993, 5.969, 15.741], [0.001, 0.004, 17.118], [2.002, 0.007, 18.464], [2.009, 2.007, 19.767], [0.037, 2.03, 21.101], [0.019, 7.98, 22.412], [2.026, -0.0, 23.843], [1.978, 2.031, 25.169], [0.034, 2.004, 26.52], [-0.009, 3.989, 17.112], [2.032, 3.987, 18.423], [1.986, 5.982, 19.735], [0.015, 5.956, 21.068], [0.042, 4.002, 22.432], [1.995, 3.994, 23.811], [2.031, 5.957, 25.162], [0.036, 5.987, 26.511], [3.995, 7.987, 17.089], [5.989, 7.967, 18.462], [5.981, 2.009, 19.79], [3.957, 2.002, 21.131], [3.979, 0.027, 22.442], [5.967, 0.004, 23.786], [6.017, 2.009, 25.19], [3.963, 2.035, 26.554], [4.004, 3.996, 17.073], [5.959, 4.018, 18.432], [6.004, 5.98, 19.769], [3.98, 5.987, 21.115], [3.956, 3.967, 22.461], [5.998, 3.99, 23.755], [5.957, 5.981, 25.182], [3.958, 5.955, 26.545], [0.019, 0.027, 27.896], [1.991, 0.001, 29.287], [2.004, 1.996, 30.597], [0.021, 2.003, 31.917], [0.017, 3.969, 27.908], [2.016, 3.996, 29.28], [1.967, 5.997, 30.585], [-0.009, 5.99, 31.91], [3.977, 7.958, 27.909], [5.999, 7.97, 29.239], [5.985, 2.006, 30.578], [3.972, 1.997, 31.924], [3.98, 4.026, 27.927], [5.976, 4.019, 29.224], [6.025, 5.988, 30.553], [4.005, 5.996, 31.896]]}, "run_times": ["r²SCAN+rVV10 relaxation of a strained layer in VASP, 2 runs (32 atoms): 932 to 1,231 s each on 16 vCPUs (AMD EPYC).", "r²SCAN and HSE06 levels of a strained layer in VASP, 2 runs (32 atoms): 1,093 to 1,448 s each on 16 vCPUs (AMD EPYC, Intel Xeon).", "r²SCAN levels of a strained layer, without and with spin–orbit coupling, in VASP, 2 runs (32 atoms): 537 to 549 s each on 16 vCPUs (AMD EPYC, Intel Xeon).", "r²SCAN relaxation of the superlattice in VASP (96 atoms): 706 s on 60 vCPUs (AMD EPYC)."]}